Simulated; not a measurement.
{"film": "amorphous In–Ga–Zn oxide (In:Ga:Zn = 1:4:1)", "atoms_in_a_cell": {"In": 12, "Ga": 48, "Zn": 12, "O": 102}, "method": "Plane-wave PAW calculations in our DFT code, on periodic amorphous cells of about 72 metal atoms, which a learned potential quenched and r²SCAN relaxed. The other methods are single points there, and the nuclei are at rest. DD-PBE0 has 1/ε∞ of exact exchange, and HISS is a double range-separated hybrid. DD-RSH-CAM has Thomas and Fermi's range here, counting the d shells, which isn't fitted to ε(q) as the published method's is. In the gaps that share is 0.294 and that range 1.29 Å⁻¹, while for ε∞ DD-PBE0's share is 1.11 over r²SCAN's ε∞ of the cell. The structures are from the one k-point (¼, ¼, ¼), and the levels and masses from a 2×2×2 mesh that includes Γ. Permittivities are by perturbation theory, with the field on a shifted 2×2×2 mesh. The middle of the smooth cutoff is at 540 eV, or 510 in the hybrids and 570 in TASK, and the ageing's trials were at 330.", "film's_making": "The film is modelled by 8 cubic, periodic and stoichiometric cells of 174 atoms, with no surface and no hydrogen of their own. A learned potential cooled each from a melt, at 10 K/ps from 1,900 to 700 K, at no pressure. r²SCAN relaxed the cells to zero pressure, though a cube keeps a shear stress of about 1 GPa, and aged them: it put a vacancy (neutral, and +2) or a proton at each O, or a hydride beside each metal atom, relaxed, undid that and relaxed again, and kept any form that was over 0.04 eV lower with no O–O or metal–metal bond. A wider search can still find lower ones. A sputtered or ALD film isn't made so, and its structure may differ.", "definitions": "The gap is from the highest filled level to the lowest empty one. The former is a localised tail state, so it isn't a Tauc gap. An edge's zero is the electrostatic potential within 0.5 Å of the O nuclei, less the free atom's, as a mean. It depends on the PAW datasets, so only changes between films in one method mean anything. Those aren't band offsets, since the zero moves with O's neighbours, as a core level does. The mass is the mean of three at the conduction band's minimum, with no carriers. The ions' part is harmonic and at fixed strain, and one soft mode can raise it greatly, so a film's is its cells' median. A metal atom is bonded to each O within 2.65 Å for In, 2.4 for Ga and 2.5 for Zn. The number of atoms that a state is spread over is the inverse of the sum of their shares' squares. Bragg strength is the mean of the three largest |⟨exp(ik·r)⟩|², and crystal-like atoms are counted by Steinhardt's q₆, each for the more ordered of the cations and the anions. A cell that passed 0.35 or 25% was dropped.", "known_errors": "In one cell of InGaZnO₄, Γ alone gave gaps within 0.05 eV (1.1%) of this mesh's in r²SCAN, TASK, HSE06, PBE0, DD-RSH-CAM and G₀W₀, and finer meshes raised r²SCAN's ε∞ by 0.4%. G₀W₀'s gap there, at Γ, was 21% wider from HSE06 than from r²SCAN. Before any ageing, eight cells of InGaZnO₄ that were three times as large had mean gaps at Γ 11 ± 4% narrower in r²SCAN and 7 ± 2% in HSE06 than eight of this size (with standard errors). So the gap isn't converged in size, probably since a larger cell holds a deeper tail state. In r²SCAN those cells were 1.3 ± 0.8% denser, and their mean bonds 0.1 to 0.2% longer. For ten cells drawn at random across the films, r²SCAN in VASP (at 600 eV, with its own PAW datasets) gave gaps at Γ 1.2 to 2.7% narrower than our DFT code's, and pressures of 0.8 to 1.1 GPa, which our DFT code's stiffnesses turn into 0.8 to 1.2% more volume. With harder datasets, at 750 eV and Γ alone, one of them had −0.6 GPa.", "lab_check": "Against measured films, r²SCAN's densities of InGaZnO₄, In₂O₃ and Ga₂O₃ were 2.3% off and the peaks of six bond lengths 0.9% (root mean squares), within our bars of 5 and 2%. Ten measured gaps, of eight compositions from In:Ga:Zn 1:0:1 to Ga₂O₃, were compared with the nearest of ours. On average HSE06's were 21% too narrow, which misses our bar of 15%, r²SCAN's 56%, TASK's 25% and those of G₀W₀ on r²SCAN 6%, while HISS's were 8% too wide, DD-PBE0's 9% and DD-RSH-CAM's 34%. A measured gap is an extrapolated onset, which leaves out the tail states that set these. HSE06's changes with composition were off by 18% of the measured changes (0.14 eV), within our bar of 50%. With no bar set, for InGaZnO₄ and Ga₂O₃ the root of DD-PBE0's ε∞ was 3 to 5% under the refractive index at 620 to 980 nm, and that ε∞ with the ions' part was 1 and 10% over the static permittivity. The masses and edges weren't checked.", "cell": 2, "structure_in_r²SCAN": {"cube's_side_Å": 12.821, "positions_Å": ["In 9.826 2.886 11.599", "In 9.782 9.029 7.053", "In 3.379 6.823 4.178", "In 4.535 6.338 0.732", "In 8.333 0.419 6.837", "In 6.240 8.754 5.529", "In 3.249 10.812 10.046", "In 1.300 9.314 5.257", "In 3.638 11.202 0.464", "In 6.864 0.414 11.256", "In 8.748 7.161 4.266", "In 6.404 10.782 8.611", "Ga 11.367 11.503 6.968", "Ga 9.335 9.720 1.759", "Ga 7.552 2.637 3.854", "Ga 10.918 9.205 11.549", "Ga 3.466 4.499 7.182", "Ga 12.112 3.579 9.409", "Ga 3.828 10.416 3.847", "Ga 2.876 1.532 5.618", "Ga 12.686 1.581 0.647", "Ga 8.603 5.937 8.471", "Ga 1.289 12.370 8.018", "Ga 12.501 1.977 3.607", "Ga 6.929 3.564 0.950", "Ga 11.543 1.957 6.559", "Ga 10.524 12.431 4.164", "Ga 4.885 8.559 10.830", "Ga 12.205 6.702 4.503", "Ga 10.119 6.125 11.873", "Ga 0.325 11.387 11.730", "Ga 1.478 8.620 1.788", "Ga 9.527 5.064 1.749", "Ga 11.337 9.654 4.031", "Ga 0.088 11.236 1.854", "Ga 2.479 3.442 12.645", "Ga 11.535 7.743 1.564", "Ga 6.704 5.809 11.257", "Ga 4.892 12.016 6.576", "Ga 1.541 6.810 7.262", "Ga 1.431 6.576 12.668", "Ga 1.876 0.968 11.069", "Ga 11.317 5.780 7.257", "Ga 6.184 5.810 6.324", "Ga 4.555 3.315 10.406", "Ga 2.110 5.036 10.057", "Ga 8.043 8.648 9.989", "Ga 0.103 9.548 8.916", "Ga 7.285 2.998 9.462", "Ga 0.574 4.677 2.234", "Ga 8.769 3.527 7.051", "Ga 11.546 0.496 9.768", "Ga 7.816 11.525 3.721", "Ga 0.734 12.205 5.013", "Ga 4.086 8.524 7.553", "Ga 9.259 11.252 9.495", "Ga 6.123 9.309 2.245", "Ga 7.406 0.537 1.395", "Ga 4.456 1.300 0.321", "Ga 10.353 4.167 4.744", "Zn 10.053 2.220 1.930", "Zn 1.731 2.552 8.350", "Zn 4.282 1.050 8.775", "Zn 6.270 5.715 3.028", "Zn 2.314 0.897 2.560", "Zn 7.674 7.362 0.870", "Zn 3.533 3.646 3.014", "Zn 5.181 0.561 3.695", "Zn 1.097 4.284 5.403", "Zn 12.432 6.801 9.949", "Zn 5.768 2.464 6.402", "Zn 10.223 12.487 12.563", "O 12.496 6.235 2.772", "O 10.958 7.462 10.943", "O 1.830 8.040 3.546", "O 6.395 9.420 10.269", "O 1.280 6.440 10.889", "O 11.046 2.222 9.995", "O 1.429 4.875 0.601", "O 8.784 12.602 4.848", "O 11.026 1.046 3.130", "O 8.087 2.126 10.883", "O 7.298 2.376 7.635", "O 6.696 12.034 6.907", "O 10.435 8.954 0.494", "O 8.799 4.152 8.980", "O 0.345 10.901 6.335", "O 10.470 6.081 4.760", "O 6.967 9.861 3.841", "O 5.310 7.014 11.634", "O 7.808 5.334 6.929", "O 4.253 5.506 2.806", "O 9.703 11.973 7.813", "O 1.077 3.522 9.986", "O 12.661 2.621 7.810", "O 6.151 4.381 10.190", "O 8.283 8.370 5.831", "O 5.113 12.558 12.221", "O 1.166 1.044 4.173", "O 5.127 9.976 6.945", "O 6.616 3.827 2.756", "O 2.692 5.801 5.881", "O 3.794 8.784 9.324", "O 6.550 12.350 2.646", "O 4.587 11.819 4.774", "O 12.419 9.263 2.455", "O 8.317 1.688 2.476", "O 12.122 5.290 8.807", "O 10.370 3.942 2.887", "O 11.301 9.954 8.183", "O 9.777 1.885 6.973", "O 12.052 3.115 5.011", "O 1.930 0.120 6.398", "O 3.915 9.804 11.752", "O 2.790 7.429 0.785", "O 7.593 12.072 9.723", "O 2.446 8.362 6.702", "O 6.447 1.599 4.830", "O 5.112 4.322 6.367", "O 3.784 0.140 1.657", "O 8.279 6.428 12.141", "O 4.386 1.067 6.760", "O 5.917 7.493 1.838", "O 3.668 1.880 3.970", "O 11.682 0.236 5.686", "O 4.476 11.857 8.677", "O 12.310 12.664 8.239", "O 9.337 9.740 10.758", "O 6.580 6.635 4.688", "O 2.302 3.124 6.443", "O 0.266 7.792 0.520", "O 10.853 4.603 11.252", "O 5.368 7.312 7.020", "O 2.199 11.916 11.650", "O 3.671 3.303 8.736", "O 6.278 1.861 0.540", "O 8.620 3.523 5.043", "O 10.043 8.509 3.104", "O 12.532 9.863 10.810", "O 3.384 4.565 11.372", "O 3.540 2.844 1.212", "O 10.875 1.583 0.206", "O 10.636 6.221 0.851", "O 12.220 8.403 5.138", "O 7.661 9.320 1.165", "O 10.368 12.227 10.620", "O 1.530 10.741 8.872", "O 8.292 9.656 8.416", "O 0.698 0.220 1.568", "O 7.637 6.880 9.699", "O 3.530 1.966 11.536", "O 6.042 4.947 0.134", "O 2.244 0.777 9.186", "O 1.690 10.384 1.220", "O 10.466 10.464 5.503", "O 11.855 11.375 0.263", "O 0.396 7.804 8.431", "O 4.376 8.714 4.470", "O 1.150 2.182 12.338", "O 10.480 4.296 6.666", "O 8.273 6.220 2.448", "O 2.540 5.688 8.381", "O 10.042 6.999 7.836", "O 5.685 1.816 9.900", "O 9.433 11.280 2.712", "O 2.048 10.910 4.146", "O 12.805 2.906 2.024", "O 4.507 10.164 2.120", "O 8.313 12.674 12.817", "O 1.747 4.381 3.596", "O 12.178 11.443 3.654", "O 0.095 0.245 10.984", "O 8.773 3.786 0.578", "O 0.072 5.963 6.152"], "greatest_shear_stress_from_being_held_cubic_GPa": 1.3}, "network_in_r²SCAN": {"percent_of_atoms_by_their_number_of_bonds": {"In": {"4": 8, "5": 58, "6": 33}, "Ga": {"4": 58, "5": 31, "6": 10}, "Zn": {"4": 58, "5": 42}, "O": {"2": 1, "3": 72, "4": 27}}, "bonds'_quartiles_Å": {"In–O": [2.093, 2.136, 2.208], "Ga–O": [1.844, 1.882, 1.947], "Zn–O": [1.966, 2.005, 2.041]}, "percent_of_linked_polyhedra_that_share": {"a corner": 84, "an edge": 15, "a face": 0}, "radius_of_a_cell's_widest_void_to_the_nuclei_Å": 2.4, "Bragg_strength": 0.18, "percent_of_crystal-like_atoms": 3, "mean_Bader_charges_e": {"In": 1.96, "Ga": 1.96, "Zn": 1.34, "O": -1.31}}, "edge_states_in_HSE06": {"highest_filled": {"atoms_that_it_is_spread_over": 12, "percent_on": {"In": 1, "Ga": 2, "Zn": 11, "O": 86}}, "lowest_empty": {"atoms_that_it_is_spread_over": 143, "percent_on": {"In": 14, "Ga": 27, "Zn": 7, "O": 52}}}, "warnings_on_these_values": ["permittivities: soft_polar_mode"], "values": {"gap, in eV": {"r²SCAN": 1.83, "TASK": 2.87, "HSE06": 2.98, "HISS": 3.94, "DD-PBE0": 4.13, "DD-RSH-CAM": 4.92, "G₀W₀ on r²SCAN": 3.56}, "valence edge against a reference at the O atoms, in eV": {"r²SCAN": -10.18, "TASK": -10.68, "HSE06": -11.02, "HISS": -12.03, "DD-PBE0": -11.76, "DD-RSH-CAM": -12.55}, "conduction edge against a reference at the O atoms, in eV": {"r²SCAN": -8.35, "TASK": -7.81, "HSE06": -8.04, "HISS": -8.09, "DD-PBE0": -7.63, "DD-RSH-CAM": -7.63}, "electron's effective mass, in m₀": {"r²SCAN": 0.261, "TASK": 0.32, "HSE06": 0.282}, "optical permittivity ε∞": {"r²SCAN": 3.81, "DD-PBE0": 3.46}, "ions' part of the static permittivity": {"r²SCAN": 8.7}, "density, in g/cm³": {"r²SCAN": 5.63}, "mean In–O bond, in Å": {"r²SCAN": 2.158}, "mean Ga–O bond, in Å": {"r²SCAN": 1.909}, "mean Zn–O bond, in Å": {"r²SCAN": 2.024}, "mean number of bonds of In": {"r²SCAN": 5.25}, "mean number of bonds of Ga": {"r²SCAN": 4.52}, "mean number of bonds of Zn": {"r²SCAN": 4.42}, "mean number of bonds of O": {"r²SCAN": 3.26}}, "ageing_in_r²SCAN": {"trials": 442, "of_which_lowered_the_cell": 1, "lower_forms_taken": 1, "each_cell's_fall_in_energy_eV": [0.09], "like_trials_afterwards_at_random_sites": 24, "falls_of_over_0.04_eV_in_those": []}, "note_on_the_runs": "A run of the ageing, or of its test, holds dozens to hundreds of relaxations, of which only the longest gives the steps and atoms below. A figure in a warning there is one run's.", "run_times": ["anneals by molecular dynamics, and relaxations with a learned potential, and not DFT, 7 runs (174 atoms): 115 to 1,141 s each on one shared H100.", "r²SCAN relaxation of the atoms and the volume, in our DFT code (174 atoms): 42 s on 16 vCPUs (AMD EPYC).", "r²SCAN relaxations that age the cell, in our DFT code, 2 runs (173 to 175 atoms): 167 to 1,216 s each on one H200.", "r²SCAN relaxation of the atoms and the volume, in our DFT code (174 atoms): 11 s on one H200.", "permittivities by perturbation theory, in r²SCAN and then DD-PBE0, in our DFT code (174 atoms): 168 s on one H200.", "single points in r²SCAN, TASK, HSE06, HISS, DD-PBE0, DD-RSH-CAM, with the search for lower states, in our DFT code (174 atoms): 204 s on one H200.", "G₀W₀ on r²SCAN, in our DFT code (174 atoms): 43 s on one H200.", "effective masses by perturbation theory, in r²SCAN, TASK and HSE06, in our DFT code (174 atoms): 21 s on one H200.", "r²SCAN relaxations that test the cell's ageing, in our DFT code (173 atoms): 86 s on one H200."]}